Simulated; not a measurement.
{"formula": "Cu2MnAlSe4", "space_group": "I-4", "property": "magnetic ground state among collinear orders", "method": {"name": "r²SCAN", "program": "dft", "known_error": "On metals of V to Ni other than oxides and halides in our tests, it told rightly whether a magnet has a net moment or is an antiferromagnet in 82 of 96, made strong magnets' net moments 14% too large on average, and gave moments to 13 of 22 that have no magnetic order. Its competing phases and elements may have used one too. Put on one zero, their energies agreed within 0.13 meV per atom in nine of ten, but about one magnetic run in fifty ended in another state."}, "notes": ["The moments are spins alone, and a site's is that within a sphere whose radius is about 0.4 of its atom's shortest bond.", "A label such as Cu1 counts that element's sites, in the structure's order.", "The polarisation is averaged over about 0.1 eV.", "Without a U, r²SCAN can turn an insulating sulfide or selenide with moments into a metal, as r²SCAN did GaV₄S₈ in our tests, though most such metals had no gap in HSE06 either.", "r²SCAN can give a metal moments that are too large, or that the real one lacks, and can choose the wrong order."], "caution": "Some of these results are doubtful; see the notes after them.", "structure": {"cell": {"a": 5.587, "c": 11.284}, "sites": [["Cu", "2a", 0, 0, 0], ["Cu", "2c", 0, 0.5, 0.25], ["Mn", "2b", 0, 0, 0.5], ["Al", "2d", 0, 0.5, 0.75], ["Se", "8g", 0.2437, 0.2426, 0.1282]], "relaxed_in": "r²SCAN", "starting_structure": "a calculated one, made by putting other elements into a structure from the Materials Project or the Crystallography Open Database and relaxing it with the learned potential PET-OMat"}, "values": {"magnetic_order": "ferromagnetic", "kind_of_order_is_decided_in_this_method": true, "net_moment_μB_per_formula_unit": 4.0, "magnetisation_T": 0.26, "site_moments_μB": {"Cu1": -0.16, "Cu2": -0.15, "Mn": 4.12, "Se": -0.05}, "spin_polarisation_at_fermi_level_percent": 100, "whole_band_gap_of_the_insulating_spin_eV": 2.07, "list_of_orders": [{"order": "parallel spins", "energy_meV_per_magnetic_atom": 0}, {"order": "spins opposed in 1/4 of the Mn–Mn pairs at 5.59 Å and 1/4 at 6.89 Å", "energy_meV_per_magnetic_atom": 52}, {"order": "spins opposed in all of the Mn–Mn pairs at 5.59 Å and half at 6.89 Å", "energy_meV_per_magnetic_atom": 68}, {"order": "spins opposed in none of the Mn–Mn pairs at 5.59 Å and all at 6.89 Å", "energy_meV_per_magnetic_atom": 99}]}, "ground_state": {"method": "r²SCAN", "program": "dft", "energy_above_hull_meV_per_atom": 8}, "notes_on_the_results": {"notes": ["By their coarse meshes of k-points, the list's energies can be several meV off.", "This is the lowest state found from seven collinear starts. The list's distances and energies, per Mn, are from rougher runs with fewer k-points, on the structure relaxed from parallel spins. With the two compared states relaxed and with the full k-points, the best other state of short period lies 59 meV per Mn higher. An order that turns over less often, as with two layers up and two down, lies closer to parallel spins, at +52 meV per Mn in the rougher runs, but isn't counted as the best other state. The list leaves out further states, from +108 up.", "The Mn ions lie on a symmetry axis and, by a rough count from the net moment, may have their d level partly filled. Uniform strains that split it led to no clearly lower state, but no run started from a Jahn–Teller distortion that alternates from ion to ion. So r²SCAN could have missed a gap that needs such a distortion, or an order of the orbitals or charges.", "It is a half-metal, with its gap in the minority spin."]}}